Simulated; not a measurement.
{"formula": "MnAlSi", "space_group": "Pnma", "property": "relaxed structure and formation energy", "method": {"name": "r²SCAN", "program": "dft", "known_error": "On alloys and other crystals with few anions or none in our tests, it missed measured formation enthalpies by 0.05 eV per atom and volumes by 1.5% on average. Its competing phases and elements may have used one too. Put on one zero, their energies agreed within 0.13 meV per atom in nine of ten, but about one magnetic run in fifty ended in another state."}, "notes": ["A learned potential took the relaxation's first steps, and DFT finished it. No distortion of lower symmetry was looked for, except any that an order of spins or orbitals brings, so the crystal may be unstable against one.", "The hull is built from a list of measured and predicted phases of these elements, in the same method. Most of those were relaxed by a learned potential and then loosely by DFT, which in a few left the potential's cell as it was.", "In our tests the cohesive energies of 22 transition metals missed by 0.4 eV per atom on average, and a compound carries its elements' errors in proportion.", "The formation energy is relative to antiferromagnetic δ-Mn (lower in r²SCAN than its usual form), fcc Al and diamond Si.", "In an intermetallic compound, boride, carbide or silicide of a transition metal, the gap in r²SCAN can be too wide as well as too narrow."], "structure": {"cell": {"a": 6.014, "b": 3.022, "c": 7.819}, "sites": [["Mn", "4c", 0.1238, 0.25, 0.2446], ["Al", "4c", 0.1275, 0.25, 0.5877], ["Si", "4c", 0.1246, 0.25, 0.9047]], "relaxed_in": "r²SCAN", "before_relaxation": {"source": "a calculated one from the Open Quantum Materials Database", "space_group": "Pnma", "cell": {"a": 6.075, "b": 3.049, "c": 7.846}, "sites": [["Mn", "4c", 0.1236, 0.25, 0.2448], ["Al", "4c", 0.1281, 0.25, 0.5867], ["Si", "4c", 0.1239, 0.25, 0.9052]]}}, "values": {"formation_energy_eV_per_atom": -0.256, "energy_above_hull_meV_per_atom": 62, "cohesive_energy_eV_per_atom": 4.09, "band_gap_eV": 0.82, "gap_is_direct": false, "least_direct_gap_eV": 1.07, "density_g_per_cm3": 5.14, "volume_Å3_per_atom": 11.84, "magnetic_order": "none", "dimensions_of_bonding": 3, "is_polar": false, "nearest_neighbours_Å": {"Mn–Si": 2.42, "Mn–Al": 2.46}, "neighbours": {"Mn": "5 Si (2 at 2.42, 2 at 2.48 and 1 at 2.66 Å), 5 Al (2 at 2.46, 2 at 2.51 and 1 at 2.68 Å) and 4 Mn (2 at 3.01 and 2 at 3.02 Å)", "Al": "5 Mn (2 at 2.46, 2 at 2.51 and 1 at 2.68 Å), 3 Si (1 at 2.48 and 2 at 2.56 Å) and 2 Al at 2.55 Å", "Si": "5 Mn (2 at 2.42, 2 at 2.48 and 1 at 2.66 Å), 3 Al (1 at 2.48 and 2 at 2.56 Å) and 2 Si at 2.60 Å"}, "lowest_mixture_of_other_formulas": [{"formula": "Mn3Al2Si4", "space_group": "Cmcm", "share_of_atoms": 0.462, "formation_energy_eV_per_atom": -0.264, "structure_is_by_analogy": true}, {"formula": "Mn3Al9Si", "space_group": "P6_3/mmc", "share_of_atoms": 0.333, "formation_energy_eV_per_atom": -0.234, "structure_is_from": "the Materials Project"}, {"formula": "MnSi", "space_group": "P2_13", "share_of_atoms": 0.205, "formation_energy_eV_per_atom": -0.332, "structure_is_from": "the Materials Project"}], "energy_above_that_mixture_meV_per_atom": 12}, "notes_on_the_results": {"notes": ["The crystal lies 62 meV per atom above another structure of this formula, one from our own calculations in space group P4/nmm. That structure has a formation energy of −0.319 eV per atom and 11.9 Å³ per atom, and is listed with 6 atoms in its primitive cell. On its own mesh of k-points, that structure's gap is 0.9 eV in r²SCAN (a full calculation, which looks between those k-points, may find it up to 1 eV narrower, or closed).", "No moments survive from a start with parallel spins.", "The band gap is indirect, from Γ to a point near k = (0, 0.23, 0). The least direct gap lies at a point near k = (0, 0.23, 0). Here k is in the reciprocal axes of the conventional cell."]}, "run_times": {"relaxation_and_ground_state": ["The learned potential PET-OMat, first guess at the structure, which DFT may not use (12 atoms): 9 s on 4 vCPUs (AMD EPYC).", "r²SCAN single point, 3 runs (12 atoms): from 9 s (288 k-points) to 17 s (264 k-points) on 4 vCPUs, summing to 37 s.", "r²SCAN relaxation (12 atoms, 126 k-points, 7 steps): 29 s on 4 vCPUs (Intel Xeon).", "r²SCAN single point with band energies (12 atoms, 168 k-points, bands at 178 k-points): 8 s on 16 vCPUs (AMD EPYC).", "r²SCAN single point with band energies (12 atoms, 168 k-points, bands at 12 k-points): 8 s on 4 vCPUs (AMD EPYC).", "Together these used 7.7 vCPU-minutes."]}}